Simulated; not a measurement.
{"formula": "Cu6SnWS8", "space_group": "F-43m", "property": "point defect", "of": {"defect": "F on S's site", "site": ["S", "16e", 0.3803, 0.3803, 0.3803]}, "method": {"name": "r²SCAN supercell at one k-point, searched from several starting structures in PBEsol, corrected for its size, and set against HSE06's band edges", "program": "VASP 6.6.1, with our DFT code for the band edges and the permittivity, and pydefect 0.10.1 for the correction", "known_error": "Twenty donors' levels were 0.15 eV from measured ones on average, but the seven deeper than 0.1 eV were 0.4 off and the worst 1.4; formation energies were 0.5 eV off for Schottky and Frenkel pairs, nearly all in halides, and a like calculation of neutral oxygen vacancies was 0.8 eV off."}, "notes": ["F₂ is taken as no richer than at 1000 K and 1 bar, and all else is at 0 K.", "Only the nearest neighbours are listed, so longer bonds may be left out.", "The remaining notes are on the crystal's structure and ground state.", "r²SCAN puts Cu's and Ag's filled d levels too high, so such a compound's gap is typically 0.6 to 1.1 eV too narrow, and can close."], "caution": "Some of these results are doubtful; see the notes after them.", "values": {"host_band_gap_eV": 1.6, "stable_charges": [1, -1], "transition_levels": [{"charges": "+1/-1", "above_valence_band_eV": 1.13, "below_conduction_band_eV": 0.47}], "formation_energy_with_fermi_level_at_valence_band_top_eV": {"+1": 0.32, "0": 1.6, "-1": 2.59}, "formation_energy_with_fermi_level_in_mid_gap_eV": 1.12, "growth_for_these_energies": {"favours_the_defect": "most", "chemical_potentials_from_elements_at_0_K_eV": {"F": -3.15, "S": -0.68}, "in_equilibrium_with": ["elemental Cu", "solid WS₂ from the Materials Project", "solid Sn₃F₈ from the Materials Project", "solid WF₆ from the Materials Project"]}}, "structure": {"cell": {"a": 10.808}, "sites": [["Cu", "24f", 0.2515, 0, 0], ["Sn", "4c", 0.25, 0.25, 0.25], ["W", "4a", 0, 0, 0], ["S", "16e", 0.3803, 0.3803, 0.3803], ["S", "16e", 0.8795, 0.8795, 0.8795]], "relaxed_in": "r²SCAN", "starting_structure": "a calculated one from the Materials Cloud three-dimensional crystals database, as copied in the data set Massive Atomic Diversity"}, "ground_state": {"method": "r²SCAN", "program": "our DFT code", "energy_above_hull_meV_per_atom": 0, "magnetic_order": "none"}, "notes_on_the_results": {"notes": ["Charges from +1 to −1 were calculated, in a supercell of 64 atoms whose images lie 10.8 Å apart. There, at one mean-value k-point, away from Γ, VASP relaxed ten defect structures with PBEsol, and then, with r²SCAN, the best at each charge that the defect held. A relaxation stops, often at its first step in the second functional, once it is predicted to gain under 4 meV more in the first or 8 meV in the second, and that gain is counted. One that runs out of steps may have up to 50 meV left. The size correction (after Kumagai and Oba) uses a static permittivity of 8.4. Of two sites it is on the one that is lowest at a charge of +1, by 0.73 eV in PBEsol. Its other charges were started only there, and on another site its levels may differ.", "Aligned by the mean electrostatic potential, HSE06's valence-band top lies 0.66 eV below r²SCAN's, and its conduction-band bottom 0.14 eV above r²SCAN's, whose gap is 0.80 eV with the supercell's settings. These values leave out spin–orbit coupling, which narrows the ground state's gap by 0.03 eV. Unless it is said below, a deep level stays put while those edges move, so its depth changes by that edge's shift.", "The level (+1/−1) takes more than one electron at once (negative U), and there the charge 0 lies 0.15 eV higher.", "At a charge of +1, it has 1 Sn at 1.99 Å, where S had 3 Cu at 2.30 Å and 1 Sn at 2.44 Å (of which 3 Cu are now 2.89 to 3.00 Å away), and lies 0.6 Å off the site. At a charge of −1, it has 3 Cu at 2.12 to 2.20 Å, where S had 3 Cu at 2.30 Å and 1 Sn at 2.44 Å (of which 1 Sn is now 2.82 Å away), and lies 0.8 Å off the site.", "The following capture's numbers are only for information, and aren't settled, since its level may in truth be shallow. At a charge of −1 the defect can capture a hole from the valence-band top, which frees 0.99 eV. Its luminescence isn't settled, since with the atoms held the charge of 0 didn't stay on the defect, so these numbers are only for information. The atoms then move, by 4.5 amu^½ Å in mass-weighted distance, and give 0.10 eV to phonons, so the emission peaks at 0.88 eV. By the forces that set off that motion, the phonons' mean energy is 25 meV, and so the Huang–Rhys factor is 4.0. That makes the band 0.12 eV wide at half its height in the cold, and 0.18 eV at 300 K. The two states' parabolas cross 1.9 eV up, which is the classical barrier to capture without light. Any error in HSE06's gap passes into these energies. This capture is at the level (0/−1), 0.99 eV above the valence-band top and 0.62 eV below the conduction-band bottom. That isn't among the levels above, since the state at a charge of 0 misses being stable by 0.15 eV where it comes nearest. In that state, with one unpaired electron and 49% of the atoms' spin on one Sn and two S, it has 2 Cu at 2.18 to 2.22 Å and 1 Sn at 2.45 Å, where S had 3 Cu at 2.30 Å and 1 Sn at 2.44 Å (of which 1 Cu is now 2.70 Å away), and lies 0.3 Å off the site.", "The remaining notes are on the crystal's structure and ground state.", "Learned potentials relaxed some other structures of this formula and put them higher, and DFT didn't calculate them, so one may still be lower."]}, "run_times": {"this_property": ["Our DFT code, r²SCAN single point (16 atoms, 3×3×3 k-mesh): 11 s on 4 vCPUs (AMD EPYC).", "Our DFT code, HSE06 single point (16 atoms, 4×4×4 k-mesh): 38 s on 16 vCPUs (AMD EPYC).", "Our DFT code, r²SCAN single point with band energies (16 atoms, 4×4×4 k-mesh, bands at 4 k-points): 13 s on 4 vCPUs (AMD EPYC).", "Our DFT code, r²SCAN DFPT Γ-point phonons, permittivity and Born charges with their ground state (16 atoms, 5×5×5 k-mesh, further k-points of its own for the field's response): 98 s on 16 vCPUs (AMD EPYC).", "pydefect, finite-size charge corrections, 10 runs: 2 to 3 s each on 4 vCPUs (AMD EPYC), summing to 24 s.", "Its runs, timed or not, include those on the perfect crystal, and any on an element, but not those behind its hull of competing phases."]}}